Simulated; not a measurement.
{"formula": "Y8Te3Se3S", "space_group": "R-3m", "property": "electric field gradients and quadrupole couplings", "method": {"name": "r²SCAN+rVV10", "program": "dft", "known_error": "In our tests on 74 crystals, 83 quadrupole couplings of various elements lay typically 10% from the measured ones, and within 25% four times in five, though small ones can be far off."}, "notes": ["The gradients are for atoms at rest. Vzz is the tensor's principal value of largest size. A coupling is the size of eQVzz/h, for the isotope's tabulated quadrupole moment Q (Stone, IAEA, INDC(NDS)-0833, 2021). A site's number counts its element's sites in the structure's order.", "Spin–orbit coupling is left out, which can move the gradients at and beside Te. In our tests it moved some heavy elements' by next to nothing, and Bi's in Bi₂Se₃ by over half."], "caution": "Some of these results are doubtful; see the notes after them.", "values": {"sites": {"Y1": {"Vzz_1e21_V_per_m2": 0.78, "asymmetry": 0.0}, "Y2": {"Vzz_1e21_V_per_m2": 1.09, "asymmetry": 0.09}, "Te": {"Vzz_1e21_V_per_m2": 3.23, "asymmetry": 0.76}, "Se": {"Vzz_1e21_V_per_m2": -1.43, "asymmetry": 0.45}, "S": {"Vzz_1e21_V_per_m2": -0.81, "asymmetry": 0.0, "Vzz_axis": "along c", "isotope": "33S", "quadrupole_coupling_size_MHz": 1.35, "highest_NQR_line_MHz": 0.676}}}, "structure": {"cell": {"a": 8.243, "c": 20.659}, "sites": [["Y", "6c", 0, 0, 0.2621], ["Y", "18h", 0.1606, 0.8394, 0.0714], ["Te", "9d", 0.5, 0, 0.5], ["Se", "9e", 0.5, 0, 0], ["S", "3a", 0, 0, 0]], "relaxed_in": "r²SCAN+rVV10", "starting_structure": "a calculated one from the Alexandria database"}, "ground_state": {"method": "r²SCAN+rVV10", "program": "dft", "energy_above_hull_meV_per_atom": 86, "magnetic_order": "none"}, "notes_on_the_results": {"notes": ["By Löwdin's projections, S's p orbital along the axis of Vzz holds 1.56 electrons, and the two across it 1.53 each on average. These counts move charge from anions to cations, so they compare only between sites with like neighbours, and to about 0.03 electron. In our tests an imbalance of under 0.2 electron followed the gradient poorly.", "At Y1, Y2, Te and Se, a coarser mesh of k-points may change the gradient by up to a quarter, or by 0.04 × 10²¹ V/m² where it is small."]}, "run_times": {"this_property": ["r²SCAN+rVV10 single point with electric field gradients, 2 runs (15 atoms): 15 s (6×6×6 k-mesh) and 25 s (8×8×8 k-mesh) on 16 vCPUs (Intel Xeon).", "r²SCAN+rVV10 single point (15 atoms, 6×6×6 k-mesh): 20 s on 16 vCPUs (Intel Xeon).", "Together these used 16 vCPU-minutes."]}}